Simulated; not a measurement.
{"material": "amorphous SiO₂/largely crystalline HfO₂ with an oxide layer of 75% Sn and 25% La", "family": "dipole layers between amorphous silica and largely crystalline hafnia", "design": {"dopant": "Sn", "codopant": "La", "share": 25}, "added_cations_1e14_per_cm2": {"La": 1.81, "Sn": 5.44}, "method": "Learned potentials made this structure. NEP89 quenched the two films, and PET-MAD relaxed them, and then, with every mass set to 25 u, melted the middle of the stack at 5000 K, held it at 3200 K for 4.5 ps, cooled it to 1400 K in 9 ps and then to 100 K, and relaxed it. r²SCAN at 500 eV (PAW, Γ point, dipole correction) then relaxed it for up to 12 steps, towards 0.12 eV/Å. Atoms tagged 0 stayed where the potentials put them, and those tagged 2 moved as one body. The undoped stacks' and crystalline oxides' values were calculated beforehand in the DFT code, with the same PAW files. A threshold shift is the vacuum step of a blank, which is the same stack with a layer of HfO₂, less this stack's.", "check_against_measurements": "This method missed its check: for six elements, differences between mean shifts were 0.32 V off, where 0.25 was allowed and predicting no change gives 0.44. That supports a large change's direction, and not its size. The other quantities are unchecked. No measured shift was compared for Sn.", "limits": "There is no silicon channel, gate metal or fixed charge, and the layer was put at the interface by hand. The potentials have no explicit long-range electrostatics. PET-MAD's energies favour large dipoles more than r²SCAN's do, so it probably exaggerates differences between layers. The slab's free faces can set its gap. The melt's height is fixed by an assumed volume for each oxide, which the added thickness mostly repeats.", "note": "This is one small glass. Its step scatters from glass to glass by 0.6 to 1.2 V, depending on the layer, so only the mean of many is a prediction. A state's shares are as the DFT code divides it among the atoms, and another division would give other shares.", "zero_of_the_shifts": "The blank only adds HfO₂ to HfO₂, which should shift nothing, yet its vacuum step lies 0.26 ± 0.05 V from that of the stack with no layer, for an unknown cause. So the zero of these shifts is unsure by about that much, and those from the blank were mostly more negative than the measured ones. This layer's mean shift is negative from the blank and positive from the stack with no layer, so the calculation doesn't show which way it moves a threshold.", "threshold_shift_of_all_cells_V": {"mean": -0.218, "standard_error": 0.074, "cells": 124, "mean_from_the_stack_with_no_layer": 0.048}, "r2SCAN": {"vacuum_step_hafnia_less_silica_eV": -0.745, "slab_gap_eV": 2.694, "highest_filled_state_shares": {"O": 0.95, "Si": 0.0, "Hf": 0.05, "Sn": 0.0, "La": 0.0}, "lowest_empty_state_shares": {"O": 0.59, "Si": 0.05, "Hf": 0.01, "Sn": 0.33, "La": 0.02}, "threshold_shift_V": -0.847, "largest_force_left_eV_per_angstrom": 0.059, "dopants": {"La": {"effective_coordination_number": 5.75, "oxygen_bond_angstrom": 2.438, "share_of_its_oxygens_on_Si": 0.23, "share_of_its_oxygens_on_Hf": 0.77}, "Sn": {"effective_coordination_number": 4.88, "oxygen_bond_angstrom": 2.018, "share_of_its_oxygens_on_Si": 0.37, "share_of_its_oxygens_on_Hf": 0.63}}, "Si_O_Si_bridges": 42, "oxygens_on_one_Si": 12, "O_O_bonds": 0}, "structure_from_the_learned_potentials": {"cell_angstrom": [10.5, 10.5, 29.0], "elements": "O O O Si O Si O Si O O O Si Si O Si O Si O O Si O O O Si Si O O O Si Si O Si O Si O Si O Si O Si O O Si O Si O O O O Si O O O O O O O O O O Si O Si O Si O O O O O Si O O O O O Hf O Hf Hf Hf Hf O O O O Hf O O Hf O O Hf O O Hf O O Hf O O O Hf O O O O Hf O Hf Hf O O O Hf O Hf O Hf O Hf O O Hf O O O O O O O O O O Hf Hf O Hf O Hf O O Hf O Sn O Sn O Sn O O La O O O Sn Sn O O O O O O O La O Sn", "tags": "00010110010111000001011011011100011010101001101101001010110000110101000111112111221121212222221222112111212122122211121211122221211211212212211211111111111111111111111", "positions_angstrom": [[5.747, 2.725, 7.488], [1.735, 3.892, 5.519], [0.318, 4.396, 7.666], [6.097, 3.268, 8.957], [6.294, 5.914, 7.348], [4.108, 3.39, 13.223], [2.1, 3.962, 9.686], [0.259, 4.372, 6.038], [9.318, 0.576, 5.258], [7.053, 9.24, 13.767], [5.131, 6.697, 5.252], [9.76, 8.474, 11.225], [0.897, 4.879, 9.086], [5.47, 0.115, 11.703], [8.843, 1.992, 5.918], [10.344, 5.91, 5.635], [7.461, 5.685, 8.45], [9.013, 8.357, 5.897], [1.593, 8.544, 7.622], [6.69, 7.84, 10.621], [6.5, 4.325, 5.297], [5.653, 8.724, 9.689], [10.133, 7.201, 12.159], [5.953, 2.95, 5.899], [1.548, 7.962, 9.12], [6.007, 7.536, 12.078], [3.918, 0.04, 8.484], [10.124, 4.81, 10.078], [10.375, 6.339, 13.525], [4.251, 8.924, 8.872], [9.634, 3.344, 5.428], [9.035, 6.769, 6.099], [1.346, 0.962, 8.29], [3.511, 3.66, 10.384], [3.679, 2.021, 10.532], [6.416, 5.857, 5.718], [0.232, 8.434, 9.925], [2.049, 9.017, 6.139], [6.256, 2.034, 9.995], [10.226, 0.905, 8.321], [7.06, 6.469, 9.809], [4.352, 7.884, 7.591], [3.193, 3.701, 6.247], [1.503, 6.36, 9.015], [5.954, 8.024, 13.662], [0.735, 9.336, 5.282], [2.966, 8.44, 9.777], [6.496, 6.85, 14.686], [9.304, 1.963, 7.487], [5.14, 1.557, 11.084], [8.743, 6.346, 7.672], [9.842, 10.011, 7.594], [7.838, 4.173, 12.341], [4.4, 3.028, 5.334], [8.171, 8.541, 10.843], [3.531, 5.275, 6.728], [4.825, 4.152, 9.532], [3.563, 4.24, 11.915], [7.236, 1.981, 5.583], [2.794, 10.474, 6.246], [9.833, 9.723, 5.994], [7.792, 6.409, 5.144], [9.668, 0.878, 11.509], [10.135, 9.898, 11.962], [3.943, 6.858, 6.354], [9.78, 1.038, 9.889], [7.516, 4.09, 8.767], [1.063, 6.876, 14.429], [2.828, 7.73, 5.541], [3.059, 2.506, 7.369], [2.815, 0.906, 7.599], [3.933, 8.792, 18.096], [5.602, 2.766, 20.254], [8.996, 6.163, 14.307], [7.869, 0.029, 19.15], [2.258, 0.471, 20.051], [0.468, 5.655, 23.426], [2.184, 8.149, 20.146], [1.062, 7.439, 16.325], [0.613, 1.83, 19.781], [2.219, 8.32, 22.321], [7.466, 5.656, 23.426], [8.141, 2.574, 17.727], [5.648, 1.331, 18.277], [7.468, 6.908, 21.842], [0.055, 5.797, 17.55], [9.217, 8.319, 22.324], [9.63, 8.29, 16.176], [7.465, 4.184, 22.038], [5.714, 3.068, 22.328], [0.466, 9.435, 22.038], [9.215, 4.508, 23.853], [7.468, 0.404, 23.432], [7.465, 1.658, 21.85], [2.165, 9.119, 16.28], [0.467, 0.403, 23.432], [5.722, 9.757, 23.853], [2.217, 4.506, 23.855], [3.112, 2.095, 16.192], [2.942, 0.917, 17.78], [7.47, 9.437, 22.034], [0.155, 0.423, 18.321], [9.13, 9.304, 18.162], [0.338, 4.755, 13.042], [5.712, 1.7, 23.804], [2.209, 2.966, 20.177], [2.215, 6.948, 23.793], [7.54, 6.89, 19.77], [5.717, 6.951, 23.796], [3.966, 5.656, 23.424], [9.894, 1.72, 16.709], [3.963, 4.183, 22.036], [9.215, 9.755, 23.856], [9.218, 1.698, 23.804], [0.459, 6.814, 19.716], [9.223, 8.227, 20.118], [6.578, 0.656, 16.642], [2.214, 1.696, 23.806], [7.326, 1.839, 19.61], [5.714, 4.51, 23.85], [3.845, 1.92, 19.454], [5.836, 7.848, 20.198], [7.984, 5.229, 16.527], [2.215, 3.066, 22.33], [0.466, 6.908, 21.84], [3.967, 6.908, 21.84], [2.219, 9.754, 23.851], [9.341, 5.622, 19.861], [9.219, 6.949, 23.798], [9.195, 2.671, 20.169], [7.026, 5.146, 19.01], [0.467, 1.656, 21.848], [4.539, 0.712, 15.685], [0.534, 8.336, 18.265], [9.215, 3.068, 22.329], [2.154, 9.625, 18.578], [3.964, 1.657, 21.848], [5.72, 8.32, 22.321], [3.467, 3.358, 17.856], [3.969, 0.403, 23.431], [3.971, 9.436, 22.037], [0.29, 3.135, 18.07], [8.807, 4.532, 18.212], [0.467, 4.183, 22.038], [6.729, 0.583, 13.203], [6.932, 1.648, 14.843], [4.192, 9.182, 16.081], [5.302, 2.424, 12.516], [8.046, 7.147, 15.918], [8.192, 1.202, 12.039], [1.966, 3.95, 15.779], [7.224, 4.184, 14.52], [4.487, 8.467, 14.218], [1.198, 1.489, 15.674], [4.846, 4.059, 14.45], [0.908, 3.092, 14.286], [9.57, 3.898, 11.668], [7.835, 7.713, 17.909], [8.624, 0.186, 16.6], [9.58, 2.954, 15.089], [1.928, 5.47, 19.548], [6.186, 9.268, 16.45], [2.826, 2.504, 13.793], [0.056, 2.17, 12.148], [4.01, 6.741, 19.347], [2.635, 6.422, 17.153], [1.803, 4.63, 17.695]]}, "structure_after_r2SCAN": {"cell_angstrom": [10.5, 10.5, 29.0], "elements": "O O O Si O Si O Si O O O Si Si O Si O Si O O Si O O O Si Si O O O Si Si O Si O Si O Si O Si O Si O O Si O Si O O O O Si O O O O O O O O O O Si O Si O Si O O O O O Si O O O O O Hf O Hf Hf Hf Hf O O O O Hf O O Hf O O Hf O O Hf O O Hf O O O Hf O O O O Hf O Hf Hf O O O Hf O Hf O Hf O Hf O O Hf O O O O O O O O O O Hf Hf O Hf O Hf O O Hf O Sn O Sn O Sn O O La O O O Sn Sn O O O O O O O La O Sn", "tags": "00010110010111000001011011011100011010101001101101001010110000110101000111112111221121212222221222112111212122122211121211122221211211212212211211111111111111111111111", "positions_angstrom": [[5.747, 2.725, 7.488], [1.735, 3.892, 5.519], [0.318, 4.396, 7.666], [6.093, 3.289, 8.942], [6.294, 5.914, 7.348], [4.104, 3.422, 13.115], [2.102, 4.054, 9.68], [0.259, 4.372, 6.038], [9.318, 0.576, 5.258], [7.153, 9.318, 13.58], [5.131, 6.697, 5.252], [9.755, 8.603, 11.114], [0.844, 4.906, 9.097], [5.436, 0.173, 11.678], [8.843, 1.992, 5.918], [10.344, 5.91, 5.635], [7.461, 5.685, 8.45], [9.013, 8.357, 5.897], [1.593, 8.544, 7.622], [6.731, 7.907, 10.525], [6.5, 4.325, 5.297], [5.686, 8.778, 9.61], [10.124, 7.255, 11.906], [5.953, 2.95, 5.899], [1.548, 8.009, 9.13], [6.053, 7.591, 11.964], [3.918, 0.04, 8.484], [10.029, 4.743, 10.008], [10.424, 6.434, 13.272], [4.256, 8.933, 8.857], [9.634, 3.344, 5.428], [9.035, 6.769, 6.099], [1.346, 0.962, 8.29], [3.526, 3.754, 10.345], [3.668, 2.114, 10.502], [6.416, 5.857, 5.718], [0.277, 8.66, 9.863], [2.049, 9.017, 6.139], [6.241, 2.042, 9.952], [10.226, 0.905, 8.321], [7.084, 6.499, 9.784], [4.352, 7.884, 7.591], [3.193, 3.701, 6.247], [1.372, 6.417, 9.076], [6.008, 8.136, 13.512], [0.735, 9.336, 5.282], [2.991, 8.424, 9.768], [6.518, 6.968, 14.55], [9.304, 1.963, 7.487], [5.119, 1.606, 11.04], [8.743, 6.346, 7.672], [9.842, 10.011, 7.594], [7.694, 4.263, 12.249], [4.4, 3.028, 5.334], [8.185, 8.658, 10.681], [3.531, 5.275, 6.728], [4.837, 4.206, 9.472], [3.659, 4.382, 11.856], [7.236, 1.981, 5.583], [2.794, 10.474, 6.246], [9.833, 9.723, 5.994], [7.792, 6.409, 5.144], [9.653, 0.948, 11.487], [10.089, 9.969, 11.962], [3.943, 6.858, 6.354], [9.77, 1.067, 9.869], [7.516, 4.09, 8.767], [1.126, 7.03, 14.11], [2.828, 7.73, 5.541], [3.059, 2.506, 7.369], [2.815, 0.906, 7.599], [3.926, 9.156, 17.768], [5.657, 3.185, 19.888], [9.043, 6.269, 14.053], [7.769, 0.386, 18.561], [2.304, 0.869, 19.718], [0.514, 6.082, 23.056], [2.208, 8.559, 19.792], [1.157, 7.762, 15.954], [0.682, 2.209, 19.44], [2.265, 8.747, 21.952], [7.513, 6.083, 23.056], [8.173, 2.869, 17.388], [5.63, 1.712, 17.975], [7.514, 7.336, 21.473], [0.124, 6.12, 17.234], [9.263, 8.746, 21.954], [9.7, 8.522, 15.787], [7.511, 4.612, 21.669], [5.76, 3.496, 21.958], [0.512, 9.862, 21.669], [9.262, 4.935, 23.484], [7.514, 0.831, 23.062], [7.511, 2.085, 21.481], [2.203, 9.456, 15.885], [0.513, 0.83, 23.063], [5.768, 10.184, 23.484], [2.263, 4.933, 23.486], [3.245, 2.447, 15.832], [3.005, 1.291, 17.448], [7.516, 9.864, 21.665], [0.166, 0.75, 18.052], [9.206, 9.585, 17.759], [0.342, 4.859, 12.784], [5.758, 2.128, 23.435], [2.245, 3.373, 19.81], [2.261, 7.376, 23.424], [7.602, 7.233, 19.426], [5.763, 7.378, 23.426], [4.012, 6.083, 23.054], [9.912, 2.013, 16.414], [4.01, 4.61, 21.666], [9.261, 10.182, 23.487], [9.265, 2.126, 23.435], [0.54, 7.201, 19.365], [9.268, 8.645, 19.73], [6.693, 0.843, 16.525], [2.26, 2.123, 23.437], [7.331, 2.204, 19.263], [5.76, 4.937, 23.48], [3.89, 2.314, 19.11], [5.905, 8.226, 19.813], [8.098, 5.42, 16.304], [2.261, 3.493, 21.961], [0.513, 7.335, 21.471], [4.013, 7.336, 21.471], [2.266, 10.181, 23.482], [9.428, 6.017, 19.58], [9.265, 7.376, 23.428], [9.209, 3.108, 19.769], [7.126, 5.465, 18.741], [0.513, 2.083, 21.479], [4.586, 0.96, 15.331], [0.611, 8.674, 17.865], [9.261, 3.495, 21.96], [2.176, 10.025, 18.235], [4.01, 2.084, 21.479], [5.766, 8.747, 21.952], [3.535, 3.735, 17.499], [4.015, 0.83, 23.062], [4.018, 9.863, 21.668], [0.342, 3.477, 17.733], [8.947, 4.811, 18.021], [0.513, 4.61, 21.669], [6.714, 0.677, 13.157], [7.013, 1.816, 14.713], [4.218, 9.505, 15.764], [5.327, 2.507, 12.44], [8.178, 7.293, 15.621], [8.175, 1.313, 11.983], [1.974, 4.245, 15.404], [7.208, 4.277, 14.481], [4.546, 8.639, 13.991], [1.23, 1.771, 15.447], [4.707, 3.869, 14.527], [0.919, 3.238, 14.017], [9.42, 3.926, 11.621], [7.929, 7.984, 17.543], [8.752, 0.421, 16.216], [9.562, 3.173, 14.762], [1.999, 5.872, 19.164], [6.19, 9.52, 16.2], [2.772, 2.552, 13.502], [0.034, 2.261, 12.079], [4.064, 7.132, 18.993], [2.72, 6.739, 16.745], [1.878, 4.969, 17.318]]}, "run_times": ["melt and quench of 2 cells with the learned potential PET-MAD, 64 runs (167 atoms): 2,199 to 6,487 s each on 4 vCPUs (AMD EPYC, Intel Xeon).", "r²SCAN relaxation, 127 runs (167 atoms): 126 to 1,233 s each on 16 vCPUs (AMD EPYC, Intel Xeon).", "HSE06 single point, 4 runs (167 atoms): 661 to 1,401 s each on 16 vCPUs (AMD EPYC, Intel Xeon)."]}